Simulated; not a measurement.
{"formula": "Ba2Pd4GeAs3", "space_group": "P-4m2", "property": "Bader charges", "method": {"name": "r²SCAN, with Bader's analysis of the density", "program": "our DFT code", "known_error": "In our tests on over 100 crystals, our DFT code's and VASP's mean charges of an element differed by 0.01 e in the median, and by about 0.3 e at most, in perchlorates, where our DFT code's match a calculation with all the electrons."}, "notes": ["Sites are numbered by element in the order of the structure's list, and are given only where an element's atoms differ by 0.05 e or more.", "A Bader charge is not an oxidation state: in a salt it's usually smaller, and in an alloy it also counts how the atoms share the space.", "Our own script averages the atoms' charges, and gives any maximum of the density on a bond between two like atoms of a non-metal or metalloid to those atoms.", "Electrons between the atoms, as in an electride, count as an atom's unless the density has a maximum there."], "structure": {"cell": {"a": 4.521, "c": 10.311}, "sites": [["Ba", "2g", 0, 0.5, 0.25], ["Pd", "1a", 0, 0, 0], ["Pd", "1b", 0.5, 0.5, 0], ["Pd", "2g", 0, 0.5, 0.6186], ["Ge", "1c", 0.5, 0.5, 0.5], ["As", "1d", 0, 0, 0.5], ["As", "2g", 0, 0.5, 0.8758]], "relaxed_in": "r²SCAN", "starting_structure": "a calculated one from the Alexandria database"}, "values": {"mean_charges_e": {"Ba": 1.29, "Pd": -0.38, "Ge": 0.09, "As": -0.38}, "charges_of_unlike_sites_e": {"Pd1": -0.26, "Pd2": -0.26, "Pd3": -0.49, "As1": -0.32, "As2": -0.42}, "mean_basin_volumes_Å3": {"Ba": 24.2, "Pd": 20.0, "Ge": 18.6, "As": 21.2}}, "ground_state": {"method": "r²SCAN", "program": "our DFT code", "energy_above_hull_meV_per_atom": 53, "magnetic_order": "none"}, "run_times": {"this_property": ["Our DFT code, r²SCAN single point with Bader charges (10 atoms, 432 k-points): 25 s on 4 vCPUs (AMD EPYC)."]}}